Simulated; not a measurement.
{"formula": "Dy2(SO3)2(SO4)·2H2O", "space_group": "C2/c", "property": "elastic stiffness", "method": {"name": "r²SCAN, from the stresses under strains of about 1% with the atoms relaxed, at 0 K", "program": "our DFT code", "known_error": "In our tests of r²SCAN on semiconductors and insulators without moments, the bulk modulus was typically 6% from the measured one (167 crystals), and the shear modulus 4%, mostly too high (57)."}, "notes": ["The constants are the independent ones, in Voigt's notation, with x along a and y in the plane of a and b.", "The first three moduli are a polycrystal's, as Hill's means of Reuss's and Voigt's bounds, and they give the sound speeds and the Debye temperature. The hydrostatic bulk modulus is a single crystal's, in the limit of zero pressure. The minimum conductivity is Cahill's estimate of what vibrations alone would carry in the same solid fully disordered, at high temperature, and isn't the crystal's.", "An elastically stable crystal can still have unstable vibrations.", "With 4f held in the core, any softening from those electrons' order or their response to a strain is left out. In our tests on 19 such crystals of trivalent lanthanides, eight of them elements, the bulk modulus was typically 4% from the measured one.", "The remaining notes are on the crystal's structure and ground state.", "Dy is calculated as trivalent, with its 4f electrons held in the core, so their moment and levels are left out. Its PAW file is pslibrary's, regenerated with an added f projector that was set by agreement with VASP.", "The gap in r²SCAN is usually too narrow, but the 4f levels that are left out, above all Pr's and Tb's, can really lie inside a wide gap, and make the real one narrower still."], "values": {"bulk_modulus_GPa": 64.5, "shear_modulus_GPa": 33.6, "young_modulus_GPa": 85.9, "poisson_ratio": 0.28, "elastically_stable": true, "elastic_constants_GPa": {"C11": 128, "C12": 35.9, "C13": 28.2, "C22": 143, "C23": 33.4, "C33": 135, "C44": 27.3, "C55": 24.3, "C66": 35.7, "C15": 3.0, "C25": 0.0, "C35": -28.7, "C46": -7.0}, "density_g_per_cm3": 4.19, "hydrostatic_bulk_modulus_GPa": 62.2, "bulk_modulus_bounds_GPa": [62.2, 66.7], "shear_modulus_bounds_GPa": [29.2, 38.0], "universal_anisotropy_index": 1.6, "bulk_over_shear_modulus": 1.92, "young_moduli_along_x_y_z_GPa": [113, 126, 88.6], "linear_compressibilities_along_x_y_z_per_TPa": [4.94, 4.13, 6.98], "longitudinal_sound_speed_km_per_s": 5.11, "transverse_sound_speed_km_per_s": 2.83, "mean_sound_speed_km_per_s": 3.15, "debye_temperature_K": 414, "minimum_lattice_thermal_conductivity_W_per_m_K": 1.2}, "structure": {"cell": {"a": 11.633, "b": 6.763, "c": 12.727, "beta": 102.31}, "sites": [["Dy", "8f", 0.1998, 0.0121, 0.1746], ["H", "8f", 0.0079, 0.3054, 0.3596], ["H", "8f", 0.0499, 0.1032, 0.4113], ["S", "4e", 0, 0.6669, 0.25], ["S", "8f", 0.2205, 0.4775, 0.576], ["O", "8f", 0.0204, 0.1781, 0.1214], ["O", "8f", 0.0432, 0.2086, 0.6718], ["O", "8f", 0.0953, 0.4655, 0.807], ["O", "8f", 0.1881, 0.0034, 0.4932], ["O", "8f", 0.2282, 0.1877, 0.3419], ["O", "8f", 0.2441, 0.3471, 0.1556]], "relaxed_in": "r²SCAN", "starting_structure": "a measured one from the Crystallography Open Database"}, "ground_state": {"method": "r²SCAN", "program": "our DFT code", "energy_above_hull_meV_per_atom": 29, "magnetic_order_without_4f_moments": "none"}, "run_times": {"this_property": ["Our DFT code, r²SCAN relaxation in a fixed cell for the elastic constants, 9 runs (42 atoms, 42 k-points): from 15 s (2 steps) to 2.3 min (10 steps) on 16 vCPUs (AMD EPYC), summing to 9.1 min."]}}